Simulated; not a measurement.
{"formula": "ScMgHf2N", "space_group": "P4/mmm", "property": "relaxed structure and formation energy", "method": {"name": "r²SCAN", "program": "dft", "known_error": "On compounds other than oxides and halides in our tests, it missed measured formation enthalpies by 0.06 eV per atom and volumes by 1.6% on average. Its competing phases and elements may have used any of our builds. Put on one zero, their energies agreed within 0.13 meV per atom in nine of ten, but about one magnetic run in fifty ended in another state."}, "notes": ["A learned potential took the relaxation's first steps, and DFT finished it. No distortion of lower symmetry was looked for, except any that an order of spins or orbitals brings, so the crystal may be unstable against one.", "The values with spin–orbit coupling rest on a further run, with no atom moved. All the others leave it out.", "The hull is built from a list of measured and predicted phases of these elements, in the same method. Most of those were relaxed by a learned potential and then loosely by DFT, which in a few left the potential's cell as it was.", "In our tests the cohesive energies of 22 transition metals missed by 0.4 eV per atom on average, and a compound carries its elements' errors in proportion.", "The states at the Fermi level are averaged over about 0.1 eV.", "Our list of phases has no other structure of this formula, so none was compared."], "values": {"formation_energy_eV_per_atom": -0.774, "energy_above_hull_meV_per_atom": 110, "cohesive_energy_eV_per_atom": 5.42, "band_gap_eV": 0.0, "states_at_fermi_level_per_eV_per_atom": 0.45, "unenhanced_sommerfeld_coefficient_mJ_per_K2_per_mol_of_atoms": 1.07, "density_g_per_cm3": 8.23, "volume_Å3_per_atom": 17.76, "magnetic_order": "none", "formation_energy_with_spin_orbit_eV_per_atom": -0.774, "band_gap_with_spin_orbit_eV": 0.0, "states_at_fermi_level_with_spin_orbit_per_eV_per_atom": 0.46, "dimensions_of_bonding": 3, "is_polar": false, "nearest_neighbours_Å": {"Hf–N": 2.22, "Sc–N": 2.25, "Sc–Mg": 3.14}, "neighbours": {"Sc": "2 N at 2.25 Å (180° apart), 4 Mg at 3.14 Å and 8 Hf at 3.16 Å", "Mg": "4 Sc at 3.14 Å and 8 Hf at 3.16 Å [cuboctahedron]", "Hf": "2 N at 2.22 Å (180° apart), 4 Hf at 3.14 Å, 4 Sc at 3.16 Å and 4 Mg at 3.16 Å", "N": "4 Hf at 2.22 Å and 2 Sc at 2.25 Å [NHf₄Sc₂ octahedron]"}, "lowest_mixture_of_other_formulas": [{"formula": "Sc5HfN6", "space_group": "C2/m", "share_of_atoms": 0.4, "formation_energy_eV_per_atom": -2.196, "structure_is_from": "Alexandria"}, {"formula": "Hf", "share_of_atoms": 0.267}, {"formula": "MgHf", "space_group": "P4/nmm", "share_of_atoms": 0.2, "formation_energy_eV_per_atom": -0.007, "structure_is_from": "Alexandria"}, {"formula": "ScMg3", "space_group": "P6_3/mmc", "share_of_atoms": 0.133, "formation_energy_eV_per_atom": -0.033, "structure_is_from": "the Materials Project"}], "energy_above_that_mixture_meV_per_atom": 110}, "structure": {"cell": {"a": 4.447, "c": 4.491}, "sites": [["Sc", "1a", 0, 0, 0], ["Mg", "1c", 0.5, 0.5, 0], ["Hf", "2e", 0, 0.5, 0.5], ["N", "1b", 0, 0, 0.5]], "relaxed_in": "r²SCAN", "before_relaxation": {"source": "a calculated one from the Alexandria database", "space_group": "P4/mmm", "cell": {"a": 4.458, "c": 4.518}, "sites": [["Sc", "1a", 0, 0, 0], ["Mg", "1c", 0.5, 0.5, 0], ["Hf", "2e", 0, 0.5, 0.5], ["N", "1b", 0, 0, 0.5]]}}, "notes_on_the_results": {"notes": ["The formation energy is relative to hcp Sc (ferromagnetic in r²SCAN, unlike the real metal; the moments lower that metal by about 40 meV per Sc atom), hcp Mg, hcp Hf and N₂ molecules.", "No lower state came from starting with parallel spins."]}, "run_times": {"relaxation_and_ground_state": ["The learned potential PET-MAD, first guess at the structure, which DFT may not use (5 atoms): 18 s on 4 vCPUs (AMD EPYC).", "r²SCAN single point, 5 runs (5 atoms): from 5 s (360 k-points, light settings) to 11 s (972 k-points) on 4 vCPUs (AMD EPYC), summing to 39 s.", "r²SCAN relaxation, 2 runs (5 atoms, 4 steps): 10 s (400 k-points) and 17 s (972 k-points) on 4 vCPUs.", "r²SCAN single point with band energies (5 atoms, 490 k-points, bands at 224 k-points): 11 s on 4 vCPUs (AMD EPYC).", "r²SCAN single point with density of states (5 atoms, 250 k-points, 2,000-point k-mesh for the density of states): 12 s on 4 vCPUs (AMD EPYC).", "r²SCAN+SOC single point with density of states (5 atoms, 250 k-points, 2,000-point k-mesh for the density of states): 17 s on 16 vCPUs (AMD EPYC).", "Together these used 12 vCPU-minutes."]}}